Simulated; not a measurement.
{"formula": "Ag2Al2Te3S", "space_group": "C2", "property": "a calculation that gave no result", "of": {"calculation": "a switching path"}, "method": {"name": "a switching path, for the crystal as relaxed in r²SCAN+rVV10", "program": "The DFT code for the ground state"}, "notes": ["The remaining notes are on the crystal's structure and ground state.", "r²SCAN+rVV10 puts Cu's and Ag's filled d levels too high, so such a compound's gap is typically 0.6 to 1.1 eV too narrow, and can close."], "structure": {"cell": {"a": 12.931, "b": 6.252, "c": 6.12, "beta": 116.75}, "sites": [["Ag", "4c", 0.1121, 0, 0.8313], ["Al", "4c", 0.1183, 0.4647, 0.3849], ["Te", "2a", 0, 0.7032, 0], ["Te", "4c", 0.2476, 0.2207, 0.2635], ["S", "2b", 0, 0.2751, 0.5]], "relaxed_in": "r²SCAN+rVV10", "starting_structure": "a calculated one, made by putting other elements into a structure from the Materials Project or the Crystallography Open Database and relaxing it with the learned potential PET-OMat"}, "ground_state": {"method": "r²SCAN+rVV10", "program": "dft", "energy_above_hull_meV_per_atom": 37, "magnetic_order": "none"}, "notes_on_the_results": {"notes": ["The polarisation would be the change from a reference, a non-polar structure halfway to the reversed crystal, and each one that DFT was given couldn't be relaxed, or changed too far as it relaxed. The search found only far references, which take a large shear, or a shift of over 1.2 Å for some atom or 0.56 Å as a root mean square. A real crystal may well not switch by so long a route. Of five far references that were found, DFT was given only the one that a learned potential, PET-OMat, chose after relaxing each itself. No value here is the potential's."]}, "run_times": {"this_calculation": ["The learned potential PET-OMat, screening of polarisation-switching paths (8 atoms, 5 paths): 26 s on 4 vCPUs (AMD EPYC).", "r²SCAN+rVV10 relaxation (8 atoms, 48 k-points, 24 steps): 83 s on 4 vCPUs (Intel Xeon).", "r²SCAN+rVV10 relaxation, 2 runs (8 atoms): 26 s (240 k-points, 11 steps) and 33 s (560 k-points, 9 steps) on 16 vCPUs (Intel Xeon).", "r²SCAN+rVV10 single point (8 atoms, 560 k-points): 12 s on 16 vCPUs (Intel Xeon).", "Together these used 26 vCPU-minutes."]}}